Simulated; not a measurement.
{"formula": "RbP", "space_group": "Pnma", "property": "relaxed structure and formation energy", "method": {"name": "r²SCAN+rVV10", "program": "dft"}, "notes": ["A learned potential took the relaxation's first steps, and DFT finished it. No distortion of lower symmetry was looked for, except any that an order of spins or orbitals brings, so the crystal may be unstable against one.", "The hull is built from a list of measured and predicted phases of these elements, in the same method. Most of those were relaxed by a learned potential and then loosely by DFT, which in a few left the potential's cell as it was.", "The states at the Fermi level are averaged over about 0.1 eV.", "A label such as Rb1 counts that element's sites, in the structure's order.", "The formation energy is relative to bcc Rb and black P (measured enthalpies usually start from red P or else from white P, which lies higher)."], "structure": {"cell": {"a": 19.354, "b": 3.845, "c": 6.39}, "sites": [["Rb", "4c", 0.0351, 0.25, 0.2354], ["Rb", "4c", 0.2855, 0.25, 0.9177], ["P", "4c", 0.1118, 0.25, 0.7392], ["P", "4c", 0.3617, 0.25, 0.4176]], "relaxed_in": "r²SCAN+rVV10", "before_relaxation": {"source": "a calculated one from the Open Quantum Materials Database", "space_group": "P2_12_12_1", "cell": {"a": 3.916, "b": 6.5, "c": 19.468}, "sites": [["Rb", "4a", 0.2357, 0.0145, 0.0353], ["Rb", "4a", 0.2493, 0.6719, 0.7858], ["P", "4a", 0.2393, 0.1668, 0.8618], ["P", "4a", 0.2391, 0.5064, 0.112]]}}, "values": {"formation_energy_eV_per_atom": -0.449, "energy_above_hull_meV_per_atom": 89, "cohesive_energy_eV_per_atom": 2.64, "band_gap_eV": 0.0, "states_at_fermi_level_per_eV_per_atom": 0.3, "unenhanced_sommerfeld_coefficient_mJ_per_K2_per_mol_of_atoms": 0.7, "density_g_per_cm3": 3.25, "volume_Å3_per_atom": 29.72, "magnetic_order": "none", "dimensions_of_bonding": 3, "is_polar": false, "nearest_neighbours_Å": {"P–P": 2.29, "Rb–P": 3.44}, "neighbours": {"Rb1": "7 P (4 at 3.44, 2 at 3.50 and 1 at 3.55 Å)", "Rb2": "7 P (4 at 3.44, 2 at 3.52 and 1 at 3.55 Å)", "P1": "2 P at 2.29 Å (114° apart) and 7 Rb (4 at 3.44, 1 at 3.50 and 2 at 3.55 Å)", "P2": "2 P at 2.29 Å (114° apart) and 7 Rb (4 at 3.44, 1 at 3.50 and 2 at 3.52 Å)"}, "shortest_distances_of_other_pairs_Å": {"Rb–Rb": 3.82}, "lowest_mixture_of_other_formulas": [{"formula": "Rb5P4", "space_group": "C2/m", "share_of_atoms": 0.643, "formation_energy_eV_per_atom": -0.521, "structure_is_by_analogy": true}, {"formula": "Rb2P3", "space_group": "Fmmm", "share_of_atoms": 0.357, "formation_energy_eV_per_atom": -0.567, "structure_is_from": "the Materials Project"}], "energy_above_that_mixture_meV_per_atom": 89}, "notes_on_the_results": {"notes": ["The crystal's relaxation began in space group P2_12_12_1 with 16 atoms in the primitive cell, and ended within 0.03 Å of the higher symmetry of space group Pnma.", "Another structure of this formula, one built by analogy with a form of RbSb, in space group P2_1/c, lies 86 meV per atom below the crystal. That structure has a formation energy of −0.535 eV per atom and 29.9 Å³ per atom, and is listed with 16 atoms in its primitive cell. On its own mesh of k-points, that structure's gap is 1.3 eV in r²SCAN+rVV10.", "No moments survive from a start with parallel spins. The first, coarse run had moments, which died in the relaxation.", "Its electrons could fill whole bands, but these overlap the next by at least 0.77 eV."], "on_the_method": {"known_error": "On compounds with a large volume per atom in our tests, it missed measured formation enthalpies by 0.06 eV per atom and volumes by 1.7% on average. Its competing phases and elements may have used any of our builds. Put on one zero, their energies agreed within 0.13 meV per atom in nine of ten, but about one magnetic run in fifty ended in another state."}}, "run_times": {"relaxation_and_ground_state": ["The learned potential PET-MAD, first guess at the structure, which DFT may not use (16 atoms): 11 s on 4 vCPUs (AMD EPYC).", "r²SCAN+rVV10 single point (16 atoms, 18 k-points, spin-polarised): 52 s on 4 vCPUs (Intel Xeon).", "r²SCAN+rVV10 single point, 3 runs (16 atoms): from 7 s (80 k-points, light settings) to 15 s (200 k-points) on 16 vCPUs (Intel Xeon), summing to 32 s.", "r²SCAN+rVV10 relaxation, 2 runs (16 atoms, 80 k-points, spin-polarised, 7 steps): 47 to 84 s each on 16 vCPUs (Intel Xeon).", "r²SCAN+rVV10 single point with band energies, 3 runs (16 atoms, 108 k-points): from 10 s (bands at 21 k-points) to 16 s (bands at 130 k-points) on 16 vCPUs (Intel Xeon), summing to 36 s.", "Together these used 57 vCPU-minutes."]}}